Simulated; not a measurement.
{"material": "amorphous Ge₅₀Ga₁₆S₃₄", "family": "infrared chalcogenide glasses", "design": {"base": "Ge", "second": "S", "second_percent": 34, "third": "Ga", "third_percent": 16, "fourth": null, "fourth_percent": 0}, "nominal_atomic_percent": {"Ga": 16.0, "Ge": 50.0, "S": 34.0}, "method": "One cell of this glass, which learned potentials quenched from the melt and DFT then relaxed. One cell's values scatter about the glass's. The melts were cooled under a load, which was chosen to bring six trial glasses near their measured densities. So fast a quench leaves more disorder than a real glass has, and the composition may really crystallise or unmix. VASP then calculated the cells in r²SCAN+rVV10 at one k-point, without spin. A cell counts as relaxed if no force is over 0.15 eV/Å. A learned potential proposes how the ions follow a strain or a field, and directions in which it slides are pinned. That can leave one cell's modulus a fifth too high. The moduli are Voigt's averages, an upper bound. Neighbours are counted within 0.4 Å of the sum of their covalent radii but not across four-membered rings, and their means are over the atoms. The mean bond length averages each kind of bond's median. The formation energy is from the elements' crystals and molecules, whose runs had their own cutoff and k-meshes, with no correction. The electrons' responses are plain r²SCAN's. The spectrum is of independent electrons on a finer mesh, with the empty bands raised by HSE06's shift. Tauc's line is fitted where α is 100,000 to 400,000 per cm. The index is at 1550 nm, from that spectrum alone. The index leaves out the defects' absorption, below the Tauc gap or under 0.25 eV in r²SCAN. A nearly gapless cell's index can be a fifth from the others'.", "check_against_measurements": {"summary": "Against measurements on chalcogenide films and glasses, this method's mean error, and its root-mean-square error in a change, were: density 3% low and 4% (32 cases, and 1 with no value); Young's modulus 14% low and 20% (32 cases); index 7% high and 11% (18 cases); dielectric constant κ 4% high and 24% (8 cases, and 2 with no value); Tauc gap 22% low and 29% (27 cases). Over amorphous materials of all sorts, they were 1% high and 2% for 50 bond lengths, and 1% high and 13% for 53 coordination numbers. Between like materials the Tauc gap did no better than predicting no change. There were too few cases to judge dielectric constant κ. No formation energy or thermal conductivity was compared.", "properties": {"density": {"bar": "met", "least_change_taken_as_resolved": "10%"}, "Young's modulus": {"bar": "missed, with an error in a change of 20%, against a bar of 13% and 44% for predicting no change", "least_change_taken_as_resolved": "22%"}, "refractive index": {"bar": "missed, with an error in a change of 11%, against a bar of 3.5% and 22% for predicting no change", "least_change_taken_as_resolved": "13%"}, "mean bond length": {"bar": "missed, with an error in a change of 2.7% among films, against a bar of 2% and 22% for predicting no change", "least_change_taken_as_resolved": "4%"}, "mean coordination number": {"bar": "missed, with an error in a change of 13% (15% among films), against a bar of 10% and 69% for predicting no change", "least_change_taken_as_resolved": "17%"}}, "failed": {"Tauc gap, between like materials": "an error in a change of 29%, against a bar of 9% and 24% for predicting no change"}}, "atoms_in_the_cell": {"Ga": 16, "Ge": 50, "S": 34}, "density_g_per_cm3": 4.29, "youngs_modulus_gpa": 64.47, "mean_coordination": 3.56, "mean_bond_length_angstrom": 2.411, "formation_energy_ev_per_atom": -0.192, "refractive_index": 3.978, "tauc_gap_ev": 0.601, "bulk_modulus_gpa": 44.46, "shear_modulus_gpa": 25.617, "hse06_gap_between_levels_at_gamma_ev": 0.582, "failures": ["It gave no response to a field. Its ε∞ was very uneven or far too large, as a level in the gap can make it, and is left out."], "structure_from_the_learned_potential": {"cubic_cell_side_angstrom": 13.214, "positions_angstrom": {"Ga": [[6.361, 3.093, 6.187], [8.176, 3.337, 10.451], [7.426, 10.531, 10.155], [6.622, 2.446, 2.427], [3.959, 11.323, 9.195], [7.623, 12.723, 0.501], [10.708, 0.874, 8.223], [10.849, 8.765, 5.989], [9.17, 9.615, 12.397], [2.364, 5.811, 0.791], [3.167, 2.947, 3.665], [12.134, 6.724, 8.659], [4.815, 4.673, 9.041], [3.395, 1.677, 7.635], [8.561, 6.664, 8.012], [11.128, 10.524, 9.59]], "Ge": [[8.488, 6.165, 0.109], [12.717, 13.079, 4.325], [6.817, 8.412, 4.901], [3.03, 12.054, 12.769], [3.995, 9.533, 13.199], [6.423, 7.718, 0.558], [11.359, 4.407, 8.234], [5.93, 3.58, 0.366], [11.388, 2.132, 11.372], [8.754, 2.706, 5.458], [1.909, 10.271, 4.386], [2.782, 13.045, 1.8], [13.007, 2.184, 5.185], [0.373, 13.131, 2.054], [0.638, 6.912, 10.42], [0.731, 9.332, 2.355], [13.059, 3.711, 3.189], [10.51, 6.299, 11.699], [11.787, 5.51, 2.046], [2.649, 8.023, 5.204], [9.763, 10.284, 7.58], [6.354, 12.273, 4.673], [2.576, 2.984, 11.174], [12.683, 2.12, 1.378], [9.345, 5.416, 2.361], [3.993, 8.35, 7.306], [10.997, 2.657, 6.604], [1.914, 0.574, 11.11], [10.625, 8.762, 3.613], [10.358, 12.88, 3.677], [12.739, 13.16, 11.205], [12.661, 7.472, 3.273], [8.562, 0.243, 5.24], [12.692, 9.157, 11.074], [8.834, 3.153, 3.063], [5.45, 12.936, 12.282], [4.673, 8.155, 3.698], [1.077, 4.935, 12.076], [10.411, 10.83, 2.353], [6.55, 7.912, 7.347], [2.903, 7.684, 9.499], [12.6, 11.066, 1.212], [4.814, 5.823, 0.423], [4.936, 2.226, 11.841], [12.129, 4.087, 13.001], [0.594, 6.462, 5.362], [10.363, 1.535, 2.082], [3.813, 11.739, 3.701], [8.79, 7.172, 3.995], [0.44, 11.082, 12.267]], "S": [[9.454, 1.439, 10.21], [2.794, 3.542, 8.889], [2.128, 2.038, 5.591], [9.197, 12.57, 7.283], [9.834, 6.523, 6.008], [4.512, 6.364, 10.485], [4.732, 10.064, 2.367], [12.587, 3.056, 9.588], [12.269, 12.562, 9.032], [8.076, 3.948, 12.666], [3.05, 9.719, 10.529], [8.984, 4.482, 8.67], [9.415, 11.401, 11.001], [7.713, 10.423, 4.508], [5.58, 5.091, 6.998], [9.513, 0.722, 0.167], [6.036, 2.84, 9.89], [5.442, 1.175, 6.999], [8.451, 10.538, 1.156], [3.256, 2.02, 1.59], [1.914, 4.836, 3.103], [5.342, 3.392, 4.086], [4.167, 10.587, 7.115], [11.119, 8.379, 12.684], [6.492, 0.129, 2.435], [0.3, 11.369, 5.578], [5.533, 6.362, 2.598], [2.505, 13.142, 8.925], [2.059, 8.273, 0.764], [7.356, 8.666, 11.401], [5.915, 12.264, 10.089], [10.09, 7.654, 9.447], [7.475, 10.05, 7.927], [12.86, 8.152, 6.985]]}}, "structure_relaxed_by_dft": {"cubic_cell_side_angstrom": 13.122, "positions_angstrom": {"Ga": [[6.309, 3.077, 6.154], [8.104, 3.293, 10.354], [7.36, 10.464, 10.098], [6.618, 2.39, 2.329], [3.935, 11.32, 9.098], [7.589, 12.593, 0.365], [10.628, 0.888, 8.27], [10.771, 8.756, 5.921], [9.133, 9.501, 12.312], [2.432, 5.791, 0.774], [3.125, 2.96, 3.634], [12.089, 6.672, 8.592], [4.734, 4.701, 8.954], [3.319, 1.729, 7.597], [8.533, 6.618, 7.978], [11.079, 10.377, 9.464]], "Ge": [[8.425, 6.074, 0.072], [12.633, 12.995, 4.355], [6.768, 8.312, 4.917], [3.059, 11.899, 12.733], [4.038, 9.492, 0.059], [6.452, 7.689, 0.526], [11.311, 4.364, 8.229], [5.856, 3.52, 0.319], [11.07, 1.921, 11.555], [8.71, 2.717, 5.418], [1.941, 10.21, 4.406], [2.81, 12.952, 1.813], [12.887, 2.224, 5.099], [0.394, 13.01, 2.102], [0.696, 6.85, 10.327], [0.758, 9.275, 2.375], [12.995, 3.674, 3.054], [10.464, 6.255, 11.663], [11.786, 5.525, 1.973], [2.637, 7.961, 5.186], [9.644, 10.253, 7.484], [6.306, 12.256, 4.538], [2.405, 3.018, 11.059], [12.702, 2.08, 1.216], [9.356, 5.401, 2.318], [3.99, 8.323, 7.264], [10.931, 2.639, 6.597], [1.806, 0.573, 11.092], [10.565, 8.735, 3.557], [10.277, 12.771, 3.652], [12.539, 12.951, 11.152], [12.598, 7.419, 3.304], [8.494, 0.254, 5.199], [12.665, 9.064, 10.988], [8.813, 3.129, 2.995], [5.38, 12.904, 12.162], [4.658, 8.01, 3.712], [1.035, 5.006, 12.021], [10.357, 10.776, 2.276], [6.488, 7.792, 7.347], [2.916, 7.703, 9.439], [12.555, 10.981, 1.185], [4.874, 5.782, 0.463], [4.774, 2.259, 11.69], [11.907, 4.235, 12.812], [0.553, 6.451, 5.423], [10.394, 1.534, 2.071], [3.847, 11.617, 3.68], [8.73, 7.144, 3.938], [0.524, 10.965, 12.157]], "S": [[9.203, 1.29, 10.128], [2.664, 3.617, 8.789], [2.083, 2.01, 5.524], [9.072, 12.491, 7.236], [9.795, 6.512, 5.965], [4.529, 6.393, 10.42], [4.815, 9.929, 2.382], [12.358, 3.026, 9.664], [12.214, 12.431, 8.907], [8.043, 3.819, 12.591], [2.96, 9.742, 10.427], [8.892, 4.405, 8.544], [9.379, 11.281, 10.922], [7.602, 10.364, 4.544], [5.415, 5.088, 6.853], [9.588, 0.584, 0.166], [5.934, 2.873, 9.779], [5.357, 1.146, 6.942], [8.364, 10.416, 1.153], [3.146, 2.042, 1.54], [1.917, 4.876, 3.096], [5.321, 3.196, 4.047], [4.172, 10.558, 7.02], [11.099, 8.324, 12.658], [6.426, 0.071, 2.305], [0.401, 11.339, 5.639], [5.517, 6.214, 2.692], [2.436, 13.109, 8.885], [2.096, 8.242, 0.794], [7.297, 8.547, 11.321], [5.894, 12.239, 9.976], [10.043, 7.564, 9.454], [7.377, 9.96, 7.874], [12.777, 8.207, 6.997]]}}, "run_times": ["melt and quench on a learned NEP in LAMMPS, and an anneal on PET-MAD-S 1.6, 6 runs (100 atoms): 838 to 1,023 s each on 4 vCPUs (Intel Xeon).", "r²SCAN+rVV10 relaxation in VASP, 6 runs (100 atoms): 301 to 524 s each on 16 vCPUs (AMD EPYC, Intel Xeon).", "r²SCAN response to a field in VASP, 4 runs (100 atoms): 944 to 2,172 s each on 16 vCPUs (AMD EPYC, Intel Xeon).", "r²SCAN+rVV10 force constants in VASP, 4 runs (100 atoms): 378 to 482 s each on 16 vCPUs (AMD EPYC, Intel Xeon).", "r²SCAN+rVV10 elastic constants in VASP, 6 runs (100 atoms): 558 to 1,674 s each on 16 vCPUs (AMD EPYC, Intel Xeon).", "HSE06 levels in VASP, 4 runs (100 atoms): 117 to 284 s each on 16 vCPUs (AMD EPYC, Intel Xeon).", "r²SCAN optical spectrum in VASP, 4 runs (100 atoms): 330 to 769 s each on 16 vCPUs (AMD EPYC, Intel Xeon)."]}